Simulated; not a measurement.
{"material": "amorphous B₀.₆Ga₀.₄O₁.₅ on GaP", "family": "amorphous insulators on silicon, germanium and other cubic channels", "design": {"channel": "GaP", "host": "B", "guest": "Ga", "share": 0.4, "nitrogen": 0}, "what": "one periodic stack of amorphous B₀.₆Ga₀.₄O₁.₅ and GaP(001), with two interfaces", "formula": "Ga72B36O102P40", "method": "A stack is periodic, with two abrupt interfaces on GaP(001), and has no native oxide, interlayer, hydrogen or fixed charge. Both of the channel's faces end in Ga. The insulator has just enough extra anions to take the electrons of the faces' cut bonds. The insulator was melted and quenched between the faces by the learned potential PET-MAD, with every mass set to 25 u, under restraints that keep the channel whole, its back bonds free of anions, the anions apart and the film unpolarised. Then r²SCAN relaxed it for up to about eight steps at one k-point, with the channel's inner planes held, and lined up the two sides by the potentials at their atoms. The insulator's edges are medians over 6 cells of the glass alone, which PET-MAD quenched and r²SCAN relaxed. They are from PBE0 with 1/ε∞ of exact exchange, in one snapshot of PET-MAD's zero-point and 300 K vibrations. The channel's edges are HSE06's at r²SCAN's lattice, with the valence edge raised as spin–orbit coupling raises r²SCAN's. The code is our DFT code, but for the channel's lattice and spin–orbit shift and the glass's ε∞, which are VASP's.", "check_against_measurements": {"summary": "This method failed its check, against internal photoemission from one group on 12 channels and photoemission from seven groups on silicon. Between channels, a change in the insulator's conduction edge over the channel's valence edge was 0.68 eV off (root mean square), where 0.5 was allowed and predicting no change gives 0.70. A change of insulator was 0.69 eV off for electrons, against 0.64, and 0.87 for holes, against 0.92. Without silica, both were about twice as far off as predicting no change. Against internal photoemission, the conduction edges of insulators other than silica lay 0.5 eV too low on silicon, on average, and 0.5 eV too high on germanium. Barriers for holes were 0.7 eV too high on average, and Al₂O₃'s and HfO₂'s on silicon 0.9 to 2.3 eV too high. Nine of the alloy channels weren't compared, SiGe among them. The channel's gap, which the barrier for electrons subtracts, is unchecked, as are the density, the permittivity and the bonds.", "properties": {}}, "caveats": ["The potential feels no long-range field, and it sets where the ions near the interface end up, and so the interface's dipole. Melting eight pairs again in r²SCAN moved their mean barriers by up to 0.7 eV, and the standard errors leave that out.", "A stack has a gap if r²SCAN gives it over 0.3 eV at its one k-point. The others are averaged in, and the mean is unsound if they are the majority.", "By our own rule, a cell is partly crystallised if its cations' strongest Bragg peak is over half a perfect crystal's. Glassy ones have 0.15 to 0.4 of it, and some lie between.", "The hybrid's gaps of these glasses can miss those of real films by about 2 eV either way. Silica's is 9.9 eV against a measured 8.9 (Afanas'ev and Stesmans, 2000)."], "this_stack": {"electron_barrier_ev": 1.067, "hole_barrier_ev": 4.041, "r2scan_gap_at_one_k_point_ev": 2.117}, "mean_of_all_stacks": {"electron_barrier_ev": 1.492, "hole_barrier_ev": 3.618, "percent_with_a_gap": 100.0}, "partly_crystallised": false, "strongest_bragg_peak_of_the_cations": 0.163, "mean_atom_of_the_channel_faces": {"bonds_to_insulator_anions": 2.188, "bonds_to_insulator_cations": 0.25, "bonds_along_the_face": 0.0, "share_with_under_four_bonds": 0.0}, "largest_force_left_ev_angstrom": 0.084, "quench_ps": 14.4, "structure_from_learned_potential": {"lattice_angstrom": [[10.9, 0.0, 0.0], [0.0, 10.9, 0.0], [0.0, 0.0, 33.304]], "sites_fractional": [["Ga", 0.0004, 0.0199, 0.4126], ["Ga", 0.2176, 0.232, 0.4168], ["Ga", 0.9973, 0.5147, 0.4182], ["Ga", 0.2452, 0.7535, 0.4044], ["Ga", 0.5203, 0.0275, 0.4112], ["Ga", 0.7447, 0.2478, 0.4017], ["Ga", 0.5226, 0.5214, 0.4115], ["Ga", 0.7364, 0.7306, 0.4006], ["P", 0.116, 0.3728, 0.3732], ["P", 0.3701, 0.1294, 0.3722], ["P", 0.1164, 0.8857, 0.3696], ["P", 0.3783, 0.6243, 0.369], ["P", 0.6242, 0.3832, 0.3671], ["P", 0.8813, 0.1289, 0.3654], ["P", 0.622, 0.8814, 0.3693], ["P", 0.8806, 0.6178, 0.3656], ["Ga", 0.0054, 0.2554, 0.3267], ["Ga", 0.2517, 0.0028, 0.3288], ["Ga", 0.9997, 0.7523, 0.3275], ["Ga", 0.2493, 0.4951, 0.3302], ["Ga", 0.4959, 0.2512, 0.3285], ["Ga", 0.7518, 0.9996, 0.3273], ["Ga", 0.4979, 0.7515, 0.3278], ["Ga", 0.753, 0.4992, 0.3258], ["P", 0.125, 0.125, 0.2864], ["P", 0.375, 0.375, 0.2864], ["P", 0.125, 0.625, 0.2864], ["P", 0.375, 0.875, 0.2864], ["P", 0.625, 0.125, 0.2864], ["P", 0.875, 0.375, 0.2864], ["P", 0.625, 0.625, 0.2864], ["P", 0.875, 0.875, 0.2864], ["Ga", 0.0, 0.0, 0.2455], ["Ga", 0.25, 0.25, 0.2455], ["Ga", 0.0, 0.5, 0.2455], ["Ga", 0.25, 0.75, 0.2455], ["Ga", 0.5, 0.0, 0.2455], ["Ga", 0.75, 0.25, 0.2455], ["Ga", 0.5, 0.5, 0.2455], ["Ga", 0.75, 0.75, 0.2455], ["P", 0.125, 0.375, 0.2046], ["P", 0.375, 0.125, 0.2046], ["P", 0.125, 0.875, 0.2046], ["P", 0.375, 0.625, 0.2046], ["P", 0.625, 0.375, 0.2046], ["P", 0.875, 0.125, 0.2046], ["P", 0.625, 0.875, 0.2046], ["P", 0.875, 0.625, 0.2046], ["Ga", 0.0, 0.25, 0.1636], ["Ga", 0.25, 0.0, 0.1636], ["Ga", 0.0, 0.75, 0.1636], ["Ga", 0.25, 0.5, 0.1636], ["Ga", 0.5, 0.25, 0.1636], ["Ga", 0.75, 0.0, 0.1636], ["Ga", 0.5, 0.75, 0.1636], ["Ga", 0.75, 0.5, 0.1636], ["P", 0.125, 0.125, 0.1227], ["P", 0.375, 0.375, 0.1227], ["P", 0.125, 0.625, 0.1227], ["P", 0.375, 0.875, 0.1227], ["P", 0.625, 0.125, 0.1227], ["P", 0.875, 0.375, 0.1227], ["P", 0.625, 0.625, 0.1227], ["P", 0.875, 0.875, 0.1227], ["Ga", 0.0079, 0.9906, 0.0827], ["Ga", 0.2607, 0.2439, 0.0828], ["Ga", 0.9994, 0.4976, 0.0839], ["Ga", 0.2586, 0.747, 0.081], ["Ga", 0.5061, 0.994, 0.0776], ["Ga", 0.7586, 0.2421, 0.0817], ["Ga", 0.5037, 0.4969, 0.0815], ["Ga", 0.7477, 0.7503, 0.0798], ["P", 0.1329, 0.376, 0.0475], ["P", 0.3819, 0.1272, 0.0375], ["P", 0.1379, 0.8752, 0.0401], ["P", 0.3851, 0.6236, 0.039], ["P", 0.638, 0.3737, 0.0433], ["P", 0.8861, 0.1115, 0.0424], ["P", 0.6334, 0.8683, 0.0328], ["P", 0.8766, 0.6172, 0.0415], ["Ga", 0.0377, 0.2275, 0.0108], ["Ga", 0.2468, 0.0148, 0.9955], ["Ga", 0.0109, 0.738, 0.006], ["Ga", 0.2372, 0.5091, 0.0052], ["Ga", 0.5238, 0.2511, 0.0003], ["Ga", 0.7823, 0.9938, 0.9919], ["Ga", 0.5225, 0.7192, 0.9908], ["Ga", 0.7489, 0.4995, 0.9992], ["O", 0.9262, 0.7549, 0.7917], ["Ga", 0.5839, 0.6939, 0.5573], ["O", 0.6626, 0.052, 0.5114], ["O", 0.1111, 0.7299, 0.5338], ["B", 0.2531, 0.3454, 0.7553], ["B", 0.0141, 0.7615, 0.7637], ["O", 0.9966, 0.1274, 0.8097], ["O", 0.853, 0.6515, 0.6789], ["B", 0.6058, 0.0757, 0.9526], ["Ga", 0.081, 0.1356, 0.5037], ["O", 0.6366, 0.6288, 0.4321], ["O", 0.6441, 0.2385, 0.7419], ["O", 0.7279, 0.7164, 0.6007], ["O", 0.7767, 0.4391, 0.9469], ["Ga", 0.247, 0.6227, 0.7386], ["O", 0.174, 0.2488, 0.5343], ["O", 0.6528, 0.9463, 0.7429], ["Ga", 0.1438, 0.1353, 0.7221], ["O", 0.5693, 0.458, 0.8828], ["O", 0.8532, 0.1703, 0.6627], ["O", 0.7578, 0.9927, 0.6359], ["O", 0.4543, 0.01, 0.4647], ["Ga", 0.3046, 0.2111, 0.574], ["B", 0.1108, 0.6009, 0.9374], ["B", 0.0038, 0.7429, 0.5144], ["O", 0.5128, 0.9085, 0.8788], ["Ga", 0.7452, 0.882, 0.598], ["O", 0.3343, 0.1189, 0.8761], ["B", 0.1934, 0.577, 0.6544], ["O", 0.1206, 0.4682, 0.5378], ["O", 0.8361, 0.2692, 0.4511], ["B", 0.9277, 0.0293, 0.5391], ["O", 0.6798, 0.9757, 0.9419], ["Ga", 0.6697, 0.9206, 0.8875], ["Ga", 0.7591, 0.6304, 0.4789], ["O", 0.4814, 0.3671, 0.9634], ["Ga", 0.0149, 0.1634, 0.9289], ["O", 0.6739, 0.3919, 0.4735], ["O", 0.6612, 0.2988, 0.5378], ["O", 0.9596, 0.2873, 0.9678], ["O", 0.6281, 0.2379, 0.652], ["O", 0.821, 0.2396, 0.7834], ["O", 0.8131, 0.5002, 0.8152], ["B", 0.5328, 0.3057, 0.6631], ["O", 0.6264, 0.2773, 0.8123], ["B", 0.9164, 0.131, 0.7771], ["O", 0.1128, 0.4644, 0.4577], ["O", 0.3545, 0.8585, 0.4292], ["O", 0.3692, 0.3856, 0.9023], ["O", 0.8553, 0.3838, 0.5179], ["O", 0.7594, 0.6058, 0.8804], ["O", 0.6508, 0.1291, 0.4301], ["O", 0.1189, 0.6231, 0.981], ["B", 0.8085, 0.3847, 0.4723], ["O", 0.0492, 0.0267, 0.5466], ["O", 0.653, 0.1389, 0.9849], ["B", 0.5068, 0.3203, 0.8073], ["O", 0.3979, 0.6625, 0.7596], ["O", 0.2311, 0.5696, 0.6163], ["Ga", 0.4037, 0.0022, 0.9069], ["B", 0.8081, 0.0518, 0.667], ["O", 0.4898, 0.4015, 0.6392], ["O", 0.9803, 0.1638, 0.7393], ["O", 0.313, 0.8868, 0.5002], ["O", 0.0619, 0.6521, 0.7455], ["O", 0.816, 0.9119, 0.8652], ["O", 0.6953, 0.468, 0.6254], ["B", 0.1948, 0.375, 0.542], ["B", 0.412, 0.3197, 0.4638], ["O", 0.1061, 0.2389, 0.6784], ["O", 0.7468, 0.858, 0.4939], ["B", 0.5977, 0.8757, 0.773], ["O", 0.2017, 0.6469, 0.9154], ["O", 0.1251, 0.0612, 0.8914], ["O", 0.8248, 0.0001, 0.704], ["O", 0.8546, 0.493, 0.454], ["B", 0.9638, 0.917, 0.9457], ["B", 0.1771, 0.5713, 0.458], ["O", 0.834, 0.2846, 0.5807], ["O", 0.4996, 0.1095, 0.937], ["O", 0.666, 0.8239, 0.8018], ["Ga", 0.9105, 0.3926, 0.7869], ["O", 0.91, 0.8413, 0.9738], ["Ga", 0.3533, 0.5494, 0.5817], ["B", 0.1462, 0.2624, 0.6384], ["B", 0.5709, 0.4779, 0.6203], ["Ga", 0.7763, 0.1031, 0.4702], ["O", 0.9723, 0.8435, 0.492], ["O", 0.9683, 0.2762, 0.8914], ["O", 0.8408, 0.7477, 0.4447], ["O", 0.2521, 0.6331, 0.6845], ["O", 0.0635, 0.8774, 0.9244], ["O", 0.8381, 0.0166, 0.7747], ["O", 0.4721, 0.8701, 0.7707], ["B", 0.3734, 0.3885, 0.9434], ["O", 0.266, 0.4145, 0.9622], ["O", 0.1321, 0.1267, 0.9757], ["O", 0.4374, 0.3617, 0.8369], ["B", 0.7848, 0.5522, 0.848], ["B", 0.7691, 0.9873, 0.7395], ["Ga", 0.967, 0.5678, 0.7059], ["O", 0.5208, 0.564, 0.5957], ["O", 0.1027, 0.1222, 0.4471], ["B", 0.0052, 0.4408, 0.6317], ["Ga", 0.942, 0.279, 0.6975], ["O", 0.3953, 0.685, 0.5507], ["O", 0.4535, 0.7153, 0.9416], ["O", 0.914, 0.0313, 0.9445], ["B", 0.0665, 0.2279, 0.8218], ["O", 0.011, 0.5439, 0.9234], ["O", 0.2348, 0.4582, 0.7526], ["Ga", 0.771, 0.2969, 0.6308], ["O", 0.3128, 0.3888, 0.5593], ["B", 0.7088, 0.9312, 0.5258], ["O", 0.1261, 0.6549, 0.4294], ["B", 0.1466, 0.9369, 0.8997], ["Ga", 0.306, 0.7701, 0.9267], ["Ga", 0.2694, 0.7326, 0.5161], ["O", 0.4159, 0.1067, 0.5572], ["O", 0.175, 0.2089, 0.8408], ["O", 0.903, 0.3916, 0.6558], ["O", 0.0756, 0.5206, 0.6626], ["O", 0.0575, 0.8725, 0.7499], ["Ga", 0.4967, 0.0972, 0.5116], ["O", 0.9445, 0.5216, 0.6009], ["Ga", 0.8238, 0.8711, 0.8128], ["B", 0.6943, 0.2477, 0.7795], ["O", 0.4589, 0.3197, 0.7687], ["B", 0.859, 0.8553, 0.4701], ["O", 0.2169, 0.9911, 0.7203], ["O", 0.3223, 0.9297, 0.9549], ["O", 0.3128, 0.2469, 0.4616], ["B", 0.7838, 0.3194, 0.5465], ["O", 0.6453, 0.611, 0.9717], ["O", 0.4728, 0.2918, 0.6995], ["O", 0.6267, 0.8736, 0.5552], ["B", 0.2171, 0.1307, 0.8682], ["O", 0.0481, 0.3452, 0.8093], ["O", 0.276, 0.6069, 0.4791], ["O", 0.9013, 0.1206, 0.5098], ["O", 0.867, 0.9716, 0.4452], ["O", 0.6556, 0.6027, 0.5197], ["B", 0.4614, 0.4009, 0.8758], ["O", 0.2486, 0.8804, 0.8861], ["O", 0.8293, 0.9599, 0.5535], ["O", 0.2424, 0.1984, 0.6239], ["B", 0.3855, 0.7841, 0.7646], ["B", 0.6125, 0.3311, 0.5017], ["O", 0.4999, 0.2741, 0.4934], ["O", 0.4332, 0.4204, 0.4431], ["Ga", 0.6529, 0.531, 0.9219], ["Ga", 0.9331, 0.399, 0.9268], ["O", 0.2591, 0.8167, 0.7615], ["B", 0.5245, 0.2802, 0.736], ["Ga", 0.9638, 0.5081, 0.5447], ["O", 0.2435, 0.2293, 0.754], ["O", 0.9156, 0.6471, 0.5178], ["B", 0.1795, 0.8975, 0.7434], ["B", 0.3675, 0.9124, 0.4655], ["O", 0.9251, 0.4209, 0.7326], ["Ga", 0.8102, 0.5986, 0.6299], ["O", 0.0857, 0.3491, 0.6164]]}, "structure_after_r2scan": {"lattice_angstrom": [[10.9, 0.0, 0.0], [0.0, 10.9, 0.0], [0.0, 0.0, 33.304]], "sites_fractional": [["Ga", 0.9935, 0.0211, 0.4125], ["Ga", 0.2103, 0.2313, 0.4162], ["Ga", 0.9904, 0.5166, 0.4177], ["Ga", 0.2429, 0.7566, 0.404], ["Ga", 0.5121, 0.0278, 0.4112], ["Ga", 0.7381, 0.2487, 0.4011], ["Ga", 0.5154, 0.5219, 0.4109], ["Ga", 0.7291, 0.7335, 0.4001], ["P", 0.1114, 0.3749, 0.3734], ["P", 0.3645, 0.1312, 0.3721], ["P", 0.113, 0.8881, 0.3697], ["P", 0.3744, 0.6266, 0.3685], ["P", 0.6197, 0.3852, 0.367], ["P", 0.8773, 0.1313, 0.3652], ["P", 0.6172, 0.8843, 0.3691], ["P", 0.8761, 0.6212, 0.3661], ["Ga", 0.0042, 0.2552, 0.3265], ["Ga", 0.2499, 0.0021, 0.3284], ["Ga", 0.9991, 0.7522, 0.3275], ["Ga", 0.2475, 0.4951, 0.3298], ["Ga", 0.4945, 0.2505, 0.3283], ["Ga", 0.7504, 0.9994, 0.3271], ["Ga", 0.4973, 0.7513, 0.3274], ["Ga", 0.7518, 0.4992, 0.3258], ["P", 0.125, 0.125, 0.2864], ["P", 0.375, 0.375, 0.2864], ["P", 0.125, 0.625, 0.2864], ["P", 0.375, 0.875, 0.2864], ["P", 0.625, 0.125, 0.2864], ["P", 0.875, 0.375, 0.2864], ["P", 0.625, 0.625, 0.2864], ["P", 0.875, 0.875, 0.2864], ["Ga", 0.0, 0.0, 0.2455], ["Ga", 0.25, 0.25, 0.2455], ["Ga", 0.0, 0.5, 0.2455], ["Ga", 0.25, 0.75, 0.2455], ["Ga", 0.5, 0.0, 0.2455], ["Ga", 0.75, 0.25, 0.2455], ["Ga", 0.5, 0.5, 0.2455], ["Ga", 0.75, 0.75, 0.2455], ["P", 0.125, 0.375, 0.2046], ["P", 0.375, 0.125, 0.2046], ["P", 0.125, 0.875, 0.2046], ["P", 0.375, 0.625, 0.2046], ["P", 0.625, 0.375, 0.2046], ["P", 0.875, 0.125, 0.2046], ["P", 0.625, 0.875, 0.2046], ["P", 0.875, 0.625, 0.2046], ["Ga", 0.0, 0.25, 0.1636], ["Ga", 0.25, 0.0, 0.1636], ["Ga", 0.0, 0.75, 0.1636], ["Ga", 0.25, 0.5, 0.1636], ["Ga", 0.5, 0.25, 0.1636], ["Ga", 0.75, 0.0, 0.1636], ["Ga", 0.5, 0.75, 0.1636], ["Ga", 0.75, 0.5, 0.1636], ["P", 0.125, 0.125, 0.1227], ["P", 0.375, 0.375, 0.1227], ["P", 0.125, 0.625, 0.1227], ["P", 0.375, 0.875, 0.1227], ["P", 0.625, 0.125, 0.1227], ["P", 0.875, 0.375, 0.1227], ["P", 0.625, 0.625, 0.1227], ["P", 0.875, 0.875, 0.1227], ["Ga", 0.005, 0.9927, 0.0825], ["Ga", 0.2584, 0.2456, 0.0826], ["Ga", 0.9971, 0.4994, 0.0841], ["Ga", 0.2561, 0.7486, 0.081], ["Ga", 0.5032, 0.9966, 0.0776], ["Ga", 0.756, 0.2443, 0.082], ["Ga", 0.5015, 0.4987, 0.0813], ["Ga", 0.7459, 0.7517, 0.0798], ["P", 0.1283, 0.3765, 0.0475], ["P", 0.3779, 0.1295, 0.0365], ["P", 0.134, 0.8756, 0.0398], ["P", 0.38, 0.6245, 0.0385], ["P", 0.6342, 0.3741, 0.0426], ["P", 0.8807, 0.1137, 0.0424], ["P", 0.6283, 0.87, 0.0329], ["P", 0.873, 0.6171, 0.0415], ["Ga", 0.031, 0.2301, 0.0105], ["Ga", 0.2378, 0.0175, 0.9954], ["Ga", 0.0063, 0.7381, 0.0058], ["Ga", 0.2308, 0.5092, 0.005], ["Ga", 0.5191, 0.2535, 0.9988], ["Ga", 0.7703, 0.9987, 0.9927], ["Ga", 0.514, 0.7239, 0.9907], ["Ga", 0.7429, 0.5027, 0.999], ["O", 0.8921, 0.7755, 0.7834], ["Ga", 0.5633, 0.7044, 0.5556], ["O", 0.6495, 0.0662, 0.5117], ["O", 0.0936, 0.7386, 0.5348], ["B", 0.2088, 0.382, 0.7622], ["B", 0.9893, 0.7834, 0.7591], ["O", 0.9662, 0.1424, 0.8106], ["O", 0.8241, 0.6594, 0.6763], ["B", 0.5939, 0.0749, 0.9512], ["Ga", 0.0688, 0.1377, 0.5035], ["O", 0.6279, 0.6317, 0.4313], ["O", 0.6199, 0.2601, 0.7404], ["O", 0.7024, 0.7267, 0.5995], ["O", 0.7691, 0.4461, 0.9458], ["Ga", 0.2271, 0.6398, 0.7362], ["O", 0.1572, 0.2554, 0.5339], ["O", 0.64, 0.9594, 0.736], ["Ga", 0.1241, 0.1598, 0.7248], ["O", 0.5584, 0.4758, 0.8814], ["O", 0.8332, 0.181, 0.6625], ["O", 0.7418, 0.0024, 0.6347], ["O", 0.444, 0.0161, 0.4653], ["Ga", 0.2875, 0.2206, 0.5739], ["B", 0.1059, 0.6009, 0.9366], ["B", 0.9861, 0.751, 0.5153], ["O", 0.4908, 0.9173, 0.8767], ["Ga", 0.7248, 0.8919, 0.5965], ["O", 0.312, 0.1286, 0.8763], ["B", 0.1718, 0.5818, 0.652], ["O", 0.1028, 0.4749, 0.5382], ["O", 0.8246, 0.2736, 0.4513], ["B", 0.9142, 0.0344, 0.5392], ["O", 0.6624, 0.9714, 0.9407], ["Ga", 0.6473, 0.9208, 0.8871], ["Ga", 0.7444, 0.6328, 0.4778], ["O", 0.4834, 0.3701, 0.9607], ["Ga", 0.9977, 0.1629, 0.9295], ["O", 0.6614, 0.3978, 0.473], ["O", 0.6446, 0.3117, 0.5385], ["O", 0.9505, 0.2904, 0.9675], ["O", 0.6074, 0.2459, 0.6528], ["O", 0.7969, 0.2587, 0.7818], ["O", 0.7936, 0.5202, 0.8143], ["B", 0.51, 0.3139, 0.6615], ["O", 0.6042, 0.3045, 0.8104], ["B", 0.8913, 0.1485, 0.7768], ["O", 0.1001, 0.4737, 0.4591], ["O", 0.3525, 0.8607, 0.4297], ["O", 0.3608, 0.4009, 0.9022], ["O", 0.8411, 0.388, 0.5182], ["O", 0.747, 0.6195, 0.8812], ["O", 0.6418, 0.1314, 0.4292], ["O", 0.1114, 0.62, 0.9803], ["B", 0.7959, 0.3891, 0.4715], ["O", 0.0354, 0.0321, 0.5475], ["O", 0.646, 0.1369, 0.9831], ["B", 0.4858, 0.3501, 0.8053], ["O", 0.3886, 0.6722, 0.7524], ["O", 0.2084, 0.5778, 0.6138], ["Ga", 0.3868, 0.0128, 0.9062], ["B", 0.7955, 0.0597, 0.6655], ["O", 0.4668, 0.4026, 0.6347], ["O", 0.9592, 0.182, 0.7398], ["O", 0.2903, 0.9008, 0.4986], ["O", 0.0365, 0.679, 0.7389], ["O", 0.7903, 0.9149, 0.8624], ["O", 0.6722, 0.4728, 0.6231], ["B", 0.1773, 0.3818, 0.541], ["B", 0.3986, 0.3262, 0.4634], ["O", 0.0863, 0.2522, 0.6786], ["O", 0.7297, 0.8726, 0.4925], ["B", 0.578, 0.8938, 0.7656], ["O", 0.1976, 0.65, 0.9155], ["O", 0.1058, 0.0625, 0.8911], ["O", 0.8223, 0.006, 0.7018], ["O", 0.8438, 0.4972, 0.4542], ["B", 0.951, 0.9166, 0.9468], ["B", 0.1661, 0.5795, 0.4586], ["O", 0.8161, 0.2869, 0.5809], ["O", 0.4888, 0.1149, 0.9361], ["O", 0.6369, 0.8459, 0.797], ["Ga", 0.8901, 0.4095, 0.7868], ["O", 0.9011, 0.8401, 0.975], ["Ga", 0.332, 0.5595, 0.5793], ["B", 0.1257, 0.2737, 0.6382], ["B", 0.5483, 0.481, 0.6168], ["Ga", 0.7654, 0.1072, 0.4693], ["O", 0.9549, 0.8518, 0.4932], ["O", 0.9497, 0.2736, 0.8911], ["O", 0.8275, 0.7533, 0.4456], ["O", 0.2361, 0.6279, 0.6827], ["O", 0.0509, 0.8788, 0.925], ["O", 0.8131, 0.0356, 0.7725], ["O", 0.4535, 0.8862, 0.7598], ["B", 0.3713, 0.3925, 0.9433], ["O", 0.2659, 0.4068, 0.9644], ["O", 0.1197, 0.1255, 0.9753], ["O", 0.4177, 0.3927, 0.8352], ["B", 0.7681, 0.5682, 0.8481], ["B", 0.7567, 0.0004, 0.7359], ["Ga", 0.9411, 0.5825, 0.7037], ["O", 0.4997, 0.5685, 0.5928], ["O", 0.0943, 0.1229, 0.4474], ["B", 0.9812, 0.4508, 0.6306], ["Ga", 0.9209, 0.2922, 0.6969], ["O", 0.3771, 0.7001, 0.5507], ["O", 0.448, 0.7231, 0.9408], ["O", 0.8978, 0.03, 0.9452], ["B", 0.0371, 0.2398, 0.8248], ["O", 0.0093, 0.5411, 0.9212], ["O", 0.1955, 0.4961, 0.7642], ["Ga", 0.749, 0.3038, 0.6301], ["O", 0.2955, 0.3972, 0.5582], ["B", 0.6915, 0.9436, 0.5246], ["O", 0.1217, 0.6595, 0.4283], ["B", 0.1312, 0.9386, 0.8996], ["Ga", 0.2994, 0.7763, 0.9252], ["Ga", 0.2504, 0.7471, 0.5159], ["O", 0.3998, 0.1176, 0.5569], ["O", 0.1486, 0.2152, 0.8415], ["O", 0.8792, 0.4024, 0.6553], ["O", 0.0511, 0.5329, 0.6606], ["O", 0.0456, 0.8951, 0.7521], ["Ga", 0.4825, 0.1076, 0.5114], ["O", 0.9203, 0.5287, 0.5994], ["Ga", 0.7948, 0.8865, 0.8095], ["B", 0.6705, 0.2703, 0.7779], ["O", 0.4381, 0.3496, 0.7667], ["B", 0.8441, 0.8628, 0.4697], ["O", 0.2061, 0.0204, 0.7261], ["O", 0.3114, 0.9351, 0.9535], ["O", 0.3012, 0.2511, 0.4617], ["B", 0.7682, 0.3259, 0.5467], ["O", 0.6363, 0.6143, 0.9729], ["O", 0.4481, 0.309, 0.6978], ["O", 0.6078, 0.8858, 0.5535], ["B", 0.1941, 0.1365, 0.8685], ["O", 0.0213, 0.3585, 0.8126], ["O", 0.2617, 0.6163, 0.4813], ["O", 0.89, 0.1233, 0.5092], ["O", 0.8567, 0.9763, 0.4441], ["O", 0.6392, 0.6132, 0.5189], ["B", 0.4483, 0.4224, 0.8747], ["O", 0.2326, 0.8844, 0.885], ["O", 0.8139, 0.9676, 0.5536], ["O", 0.2225, 0.2107, 0.6237], ["B", 0.3746, 0.7933, 0.7554], ["B", 0.5986, 0.3401, 0.5016], ["O", 0.4865, 0.2829, 0.4932], ["O", 0.4182, 0.4268, 0.4424], ["Ga", 0.6415, 0.537, 0.9229], ["Ga", 0.9241, 0.4008, 0.9261], ["O", 0.2451, 0.8204, 0.7509], ["B", 0.5007, 0.3032, 0.7345], ["Ga", 0.9462, 0.514, 0.5435], ["O", 0.2095, 0.2677, 0.7562], ["O", 0.8982, 0.6551, 0.5183], ["B", 0.1657, 0.9163, 0.7426], ["B", 0.3557, 0.9202, 0.4653], ["O", 0.9103, 0.4362, 0.7324], ["Ga", 0.7842, 0.6061, 0.6272], ["O", 0.0625, 0.3583, 0.6162]]}, "definitions": "The barrier for holes is the channel's valence edge less the insulator's, and that for electrons is the insulator's conduction edge less the channel's. By our own rule, the glass's valence edge passes over one filled level for every 20 anions, which in oxides usually puts it 0.2 to 0.7 eV under the highest, and with nitrogen can put it further. Its conduction edge passes over up to as many empty levels that are spread over fewer than ten atoms.", "run_times": ["r²SCAN and HSE06 on the channel's crystal in our DFT code (8 atoms): 15 s on 16 vCPUs (AMD EPYC).", "melt, quench and vibrations of the glass with PET-MAD, 6 runs (125 atoms): 2,158 to 3,386 s each on 4 vCPUs (AMD EPYC).", "r²SCAN relaxation of the glass in our DFT code, 6 runs (125 atoms): 205 to 811 s each on 16 vCPUs (AMD EPYC, Intel Xeon).", "levels of the glass in our DFT code, once with HSE06 and twice with dielectric-dependent PBE0, 6 runs (125 atoms): 286 to 542 s each on 16 vCPUs (AMD EPYC).", "melt and quench of the insulator on the channel with PET-MAD, 10 runs (250 atoms): 810 to 1,609 s each on 16 vCPUs (AMD EPYC, Intel Xeon).", "r²SCAN relaxation of the stack in our DFT code, 10 runs (250 atoms): 189 to 366 s each on 16 vCPUs (AMD EPYC, Intel Xeon)."]}